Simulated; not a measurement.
{"formula": "CdO", "space_group": "F-43m", "property": "lattice thermal conductivity", "of": {"temperature_K": 300}, "method": {"name": "the phonons' Boltzmann equation with three-phonon, four-phonon and isotope scattering but none by electrons, and wave-like tunnelling between branches, on forces from r²SCAN", "program": "The DFT code, phono3py 4.13 and FourPhonon 1.3, with our own scripts for the force constants", "known_error": "In our test of r²SCAN near 300 K on 44 crystals that are bonded in three dimensions, it lay typically 13% above single crystals' measured values and 50% above polycrystals', and one in ten was off by a factor of 2. None of those was a metal or a magnet, or held hydrogen."}, "notes": ["The conductivity is a mean over directions, for the perfect lattice as it is at 0 K, whether or not that survives to this temperature.", "The force constants were fitted to the forces in 76 randomly displaced supercells, without the long-range forces of Born charges, which need a gap.", "In r²SCAN the crystal has no gap, or one of under 0.1 eV. Heat that electrons carry, which is most of a good metal's, is left out, and so is their scattering of phonons. In our test, InAs, InSb and black phosphorus, whose calculated gaps are under 0.1 eV, came within 13% of their measured conductivities. Cu, TiC and θ-TaN came within 15% of the lattice's part in published calculations that have that scattering, but W was 4 times as high. Al was about 2 to 3.5 times as high as published even without it. TiN, HfN, TaC and NbC, which were checked for their high values, were 4 to 9 times as high as published lattice parts.", "The strongest bonds set the cubic forces' share, which says little of a loosely held atom.", "The carriers' medians are weighted by the heat that each mode carries, and that of the free path needn't be the product of the other two. These medians follow whichever modes still carry the heat, so more scattering can raise them.", "Branches are counted from the lowest at each wavevector.", "The phonons' mesh has 9,261 wavevectors, and a listed mode's share of the heat is that of all its equivalent wavevectors together. The modes nearest Γ also stand for the longer waves that the mesh misses, so their shares, and those of the lowest frequencies, depend on the mesh. The four-phonon rates are sampled at random, so the lifetime and share of a mode that is scattered mostly that way can be far off.", "Tunnelling between branches is in the conductivity, and is left out of the shares of the heat and of the medians.", "The grains' walls are taken to scatter every phonon.", "The heat capacity and the diffusivity too are the vibrations' alone.", "The supercells' electrons are smeared by 0.2 eV, which weakens any anomaly that comes from the Fermi surface.", "Wavevectors q are in the reciprocal axes of the conventional cell.", "The remaining notes are on the crystal's structure and ground state.", "The gap of an oxide of Zn, Cd, In or tetravalent Sn in r²SCAN is often half the real one."], "values": {"conductivity_W_per_m_K": 16, "isotopically_pure_conductivity_W_per_m_K": 16, "conductivity_in_100_nm_grains_W_per_m_K": 10, "frequency_below_which_heat_is_carried_in_100_nm_grains_cm-1": {"50%": 64, "90%": 152}, "percent_of_heat_by_the_lowest_three_branches_in_100_nm_grains": 95, "lattice_thermal_diffusivity_mm2_per_s": 7.3, "isochoric_heat_capacity_MJ_per_m3_K": 2.17, "heat_carriers": {"median_free_path_nm": 33, "median_speed_km_per_s": 2.1, "median_lifetime_ps": 15, "percent_of_heat_capacity_that_carries_half_the_heat": 4.9}, "frequency_below_which_heat_is_carried_cm-1": {"50%": 54, "90%": 112}, "percent_of_heat_by_frequency_cm-1": {"0 to 20": 8, "20 to 40": 21, "40 to 60": 29, "60 to 80": 21, "80 to 100": 10, "100 to 120": 2, "120 to 140": 2, "140 to 160": 2, "160 to 180": 2, "over 180": 3}, "percent_of_heat_by_branch": {"1": 27, "2": 42, "3": 27, "4": 1, "5": 2, "6": 1}, "modes_that_carry_the_most_heat": [{"branch": 3, "at": "q = (1/21, 1/21, 1/21)", "equivalent_wavevectors": 8, "frequency_cm-1": 26, "speed_km_per_s": 4.8, "lifetime_ps": 210, "percent_of_heat": 6.0}, {"branch": 3, "at": "q = (1/7, 1/21, 1/21)", "equivalent_wavevectors": 24, "frequency_cm-1": 46, "speed_km_per_s": 4.4, "lifetime_ps": 53, "percent_of_heat": 2.9}, {"branch": 3, "at": "q = (2/21, 2/21, 0)", "equivalent_wavevectors": 12, "frequency_cm-1": 40, "speed_km_per_s": 4.4, "lifetime_ps": 75, "percent_of_heat": 2.2}, {"branch": 3, "at": "q = (2/21, 0, 0)", "equivalent_wavevectors": 6, "frequency_cm-1": 26, "speed_km_per_s": 4.1, "lifetime_ps": 110, "percent_of_heat": 1.8}, {"branch": 2, "at": "q = (2/21, 2/21, 0)", "equivalent_wavevectors": 12, "frequency_cm-1": 20, "speed_km_per_s": 2.3, "lifetime_ps": 190, "percent_of_heat": 1.6}, {"branch": 2, "at": "q = (5/21, 1/7, 1/21)", "equivalent_wavevectors": 48, "frequency_cm-1": 39, "speed_km_per_s": 2.5, "lifetime_ps": 42, "percent_of_heat": 1.3}, {"branch": 2, "at": "q = (1/7, 1/7, 1/21)", "equivalent_wavevectors": 24, "frequency_cm-1": 28, "speed_km_per_s": 2.7, "lifetime_ps": 65, "percent_of_heat": 1.2}, {"branch": 1, "at": "q = (2/21, 0, 0)", "equivalent_wavevectors": 6, "frequency_cm-1": 13, "speed_km_per_s": 2.1, "lifetime_ps": 300, "percent_of_heat": 1.2}], "heat_capacity_weighted_anharmonic_linewidth_percent_of_frequency": 1.2, "cubic_forces_at_classical_thermal_displacements_percent_of_harmonic": 26, "four_phonon_percent_of_heat_carrying_phonons_scattering": 20, "tunnelling_percent_of_conductivity": 1}, "structure": {"cell": {"a": 5.072}, "sites": [["Cd", "4a", 0, 0, 0], ["O", "4c", 0.25, 0.25, 0.25]], "relaxed_in": "r²SCAN", "starting_structure": "a calculated one from the Open Quantum Materials Database"}, "ground_state": {"method": "r²SCAN", "program": "dft", "energy_above_hull_meV_per_atom": 93, "magnetic_order": "none"}, "notes_on_the_results": {"notes": ["The conductivity would be 32% higher without four-phonon scattering, and 11% lower in the relaxation-time approximation.", "Our own correction for the longest sound waves, which phono3py's mesh samples poorly, gives 6% of the conductivity.", "By the fitted force constants, the lowest optical mode at Γ is 341 cm⁻¹, with 88% of its kinetic energy on O and 12% on Cd; and the lowest mode of the waves that double the cell, at L, is 45 cm⁻¹, moving the atoms mostly across the wavevector, with 90% of its kinetic energy on Cd. A mode can be low because its atoms are heavy, so these shares needn't show which atom is held most loosely.", "A separate calculation of its harmonic spectrum, by frozen waves, found no imaginary mode at its own wavevectors.", "The remaining notes are on the crystal's structure and ground state.", "The crystal lies 93 meV per atom above another structure of this formula, a measured one (COD 9006671) in space group Fm-3m."]}, "run_times": {"this_property": ["Drawing of randomly displaced supercells: 1 s on 4 vCPUs (AMD EPYC).", "r²SCAN single point, 76 runs: from 8 s (18 atoms, 63 k-points) to 48 s (30 atoms, 120 k-points) on 16 vCPUs (AMD EPYC), summing to 19 min.", "r²SCAN single point, 4 runs: from 22 s (16 atoms, 56 k-points) to 24 s (18 atoms, 48 k-points) on 4 vCPUs (AMD EPYC), summing to 91 s.", "phono3py and FourPhonon, phonon Boltzmann transport with three-phonon scattering and randomly sampled four-phonon processes, after a fit of force constants to given forces (2 atoms, 9,261 three-phonon q-points): 2.8 min on 16 vCPUs (AMD EPYC).", "Together these used 5.8 vCPU-hours."]}}